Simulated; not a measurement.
{"formula": "Ni5As", "space_group": "Cmmm", "property": "relaxed structure and formation energy", "method": {"name": "r²SCAN", "program": "dft", "known_error": "On magnetic metals in our tests, it missed measured formation enthalpies by 0.08 eV per atom and volumes by 2% on average. Its competing phases and elements may have used any of our builds. Put on one zero, their energies agreed within 0.13 meV per atom in nine of ten, but about one magnetic run in fifty ended in another state."}, "notes": ["A learned potential took the relaxation's first steps, and DFT finished it. No distortion of lower symmetry was looked for, except any that an order of spins or orbitals brings, so the crystal may be unstable against one.", "The hull is built from a list of measured and predicted phases of these elements, in the same method. Most of those were relaxed by a learned potential and then loosely by DFT, which in a few left the potential's cell as it was.", "In our tests the cohesive energies of 22 transition metals missed by 0.4 eV per atom on average, and a compound carries its elements' errors in proportion.", "The states at the Fermi level are averaged over about 0.1 eV.", "A label such as Ni1 counts that element's sites, in the structure's order.", "The formation energy is relative to ferromagnetic fcc Ni and black As (not its usual form)."], "caution": "Some of these results are doubtful; see the notes after them.", "values": {"formation_energy_eV_per_atom": -0.066, "energy_above_hull_meV_per_atom": 61, "cohesive_energy_eV_per_atom": 4.42, "band_gap_eV": 0.0, "states_at_fermi_level_per_eV_per_atom": 1.05, "unenhanced_sommerfeld_coefficient_mJ_per_K2_per_mol_of_atoms": 2.48, "density_g_per_cm3": 9.28, "volume_Å3_per_atom": 10.98, "magnetic_order": "ferromagnetic", "kind_of_order_is_decided_in_this_method": true, "net_moment_μB_per_formula_unit": 2.04, "dimensions_of_bonding": 3, "is_polar": false, "nearest_neighbours_Å": {"Ni–Ni": 2.46, "Ni–As": 2.49}, "neighbours": {"Ni1": "8 Ni (4 at 2.48 and 4 at 2.51 Å) and 4 As at 2.51 Å", "Ni2": "10 Ni (2 at 2.46, 2 at 2.48 and 6 at 2.51 Å) and 2 As at 2.50 Å", "Ni3": "10 Ni (4 at 2.48, 2 at 2.50 and 4 at 2.51 Å) and 2 As at 2.49 Å", "As": "12 Ni (4 at 2.49, 4 at 2.50 and 4 at 2.51 Å) [AsNi₁₂ cuboctahedron]"}, "lowest_mixture_of_other_formulas": [{"formula": "Ni12As5", "space_group": "I4/m", "share_of_atoms": 0.567, "formation_energy_eV_per_atom": -0.224, "structure_is_by_analogy": true}, {"formula": "Ni", "share_of_atoms": 0.433}], "energy_above_that_mixture_meV_per_atom": 61}, "structure": {"cell": {"a": 3.552, "b": 10.494, "c": 3.536}, "sites": [["Ni", "2a", 0, 0, 0], ["Ni", "4i", 0, 0.3312, 0], ["Ni", "4j", 0, 0.1659, 0.5], ["As", "2c", 0.5, 0, 0.5]], "relaxed_in": "r²SCAN", "before_relaxation": {"source": "a calculated one from the Alexandria database", "space_group": "Cmmm", "cell": {"a": 3.6, "b": 10.562, "c": 3.571}, "sites": [["Ni", "2a", 0, 0, 0], ["Ni", "4i", 0, 0.332, 0], ["Ni", "4j", 0, 0.1658, 0.5], ["As", "2c", 0.5, 0, 0.5]]}}, "notes_on_the_results": {"notes": ["Through its 4 As, Ni1 shares edges with 12 Ni, and corners with 20 Ni (Ni–As–Ni 120 to 180°). Through their 2 As, Ni2 and Ni3 each share edges with 3 Ni, and corners with 16 Ni (Ni–As–Ni 60 to 180°).", "Another structure of this formula, one built by analogy with a form of Pd₅As, in space group C2/m, lies 2 meV per atom above the crystal, which counts as a tie, and has nearly the same volume.", "DFT often gives a metal weak moments that the real one lacks, so this one's may not be real."]}, "run_times": {"relaxation_and_ground_state": ["The learned potential PET-OMat, first guess at the structure, which DFT may not use (6 atoms): 9 s on 4 vCPUs (AMD EPYC).", "r²SCAN single point, 20 runs: from 6 s (6 atoms, 480 k-points, light settings) to 42 s (6 atoms, 1,344 k-points, spin-polarised) on 4 vCPUs (Intel Xeon), summing to 7.2 min.", "r²SCAN single point, 13 runs (12 atoms, spin-polarised): from 8 s (288 k-points, light settings) to 56 s (672 k-points) on 16 vCPUs, summing to 3.7 min.", "r²SCAN relaxation, 2 runs (spin-polarised): 14 s (6 atoms, 576 k-points, 6 steps) and 23 s (12 atoms, 280 k-points, 5 steps) on 16 vCPUs (Intel Xeon).", "r²SCAN single point with band energies (6 atoms, 1,344 k-points, bands at 532 k-points, spin-polarised): 28 s on 16 vCPUs (Intel Xeon).", "Together these used 1.8 vCPU-hours."]}}